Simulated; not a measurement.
{"formula": "HfNiPdAl", "space_group": "P6_3mc", "property": "relaxed structure and formation energy", "method": {"name": "r²SCAN", "program": "dft", "known_error": "On alloys and other crystals with few anions or none in our tests, it missed measured formation enthalpies by 0.05 eV per atom and volumes by 1.5% on average. Its competing phases and elements may have used any of our builds. Put on one zero, their energies agreed within 0.13 meV per atom in nine of ten, but about one magnetic run in fifty ended in another state."}, "notes": ["A learned potential took the relaxation's first steps, and DFT finished it. No distortion of lower symmetry was looked for, except any that an order of spins or orbitals brings, so the crystal may be unstable against one.", "The values with spin–orbit coupling rest on a further run, with no atom moved. All the others leave it out.", "The hull is built from a list of measured and predicted phases of these elements, in the same method. Most of those were relaxed by a learned potential and then loosely by DFT, which in a few left the potential's cell as it was.", "In our tests the cohesive energies of 22 transition metals missed by 0.4 eV per atom on average, and a compound carries its elements' errors in proportion.", "The states at the Fermi level are averaged over about 0.1 eV.", "Our list of phases has no other structure of this formula, so none was compared."], "values": {"formation_energy_eV_per_atom": -0.721, "energy_above_hull_meV_per_atom": 31, "cohesive_energy_eV_per_atom": 5.4, "band_gap_eV": 0.0, "states_at_fermi_level_per_eV_per_atom": 0.59, "unenhanced_sommerfeld_coefficient_mJ_per_K2_per_mol_of_atoms": 1.39, "density_g_per_cm3": 9.9, "volume_Å3_per_atom": 15.55, "magnetic_order": "none", "formation_energy_with_spin_orbit_eV_per_atom": -0.723, "band_gap_with_spin_orbit_eV": 0.0, "states_at_fermi_level_with_spin_orbit_per_eV_per_atom": 0.59, "dimensions_of_bonding": 3, "is_polar": true, "nearest_neighbours_Å": {"Ni–Al": 2.47, "Pd–Al": 2.54, "Hf–Pd": 2.76}, "neighbours": {"Hf": "4 Pd (3 at 2.76 and 1 at 2.79 Å), 4 Ni (3 at 2.76 and 1 at 2.78 Å) and 6 Al (3 at 3.09 and 3 at 3.25 Å)", "Ni": "3 Al at 2.47 Å, 4 Pd (1 at 2.73 and 3 at 2.79 Å) and 4 Hf (3 at 2.76 and 1 at 2.78 Å)", "Pd": "3 Al at 2.54 Å, 4 Ni (1 at 2.73 and 3 at 2.79 Å) and 4 Hf (3 at 2.76 and 1 at 2.79 Å)", "Al": "3 Ni at 2.47 Å, 3 Pd at 2.54 Å and 6 Hf (3 at 3.09 and 3 at 3.25 Å)"}, "lowest_mixture_of_other_formulas": [{"formula": "HfNiAl", "space_group": "P-62m", "share_of_atoms": 0.375, "formation_energy_eV_per_atom": -0.674, "structure_is_from": "the Materials Project"}, {"formula": "HfPd3", "space_group": "P6_3/mmc", "share_of_atoms": 0.25, "formation_energy_eV_per_atom": -0.881, "structure_is_from": "the Materials Project"}, {"formula": "Ni2HfAl", "space_group": "P6_3/mmc", "share_of_atoms": 0.25, "formation_energy_eV_per_atom": -0.653, "structure_is_from": "Alexandria"}, {"formula": "PdAl", "space_group": "P2_13", "share_of_atoms": 0.125, "formation_energy_eV_per_atom": -0.926, "structure_is_from": "the Materials Project"}], "energy_above_that_mixture_meV_per_atom": 31}, "structure": {"cell": {"a": 4.161, "c": 8.293}, "sites": [["Hf", "2b", "1/3", "2/3", 0], ["Ni", "2b", "1/3", "2/3", 0.3353], ["Pd", "2b", "1/3", "2/3", 0.6639], ["Al", "2a", 0, 0, 0.2648]], "relaxed_in": "r²SCAN", "before_relaxation": {"source": "a calculated one from the Open Quantum Materials Database", "space_group": "P6_3mc", "cell": {"a": 4.194, "c": 8.26}, "sites": [["Hf", "2b", "1/3", "2/3", 0], ["Ni", "2b", "1/3", "2/3", 0.3352], ["Pd", "2b", "1/3", "2/3", 0.6632], ["Al", "2a", 0, 0, 0.2643]]}}, "notes_on_the_results": {"notes": ["The formation energy is relative to hcp Hf, ferromagnetic fcc Ni, fcc Pd (ferromagnetic in r²SCAN, unlike the real metal; the moments lower that metal by about 10 meV per Pd atom) and fcc Al.", "No lower state came from starting with parallel or opposed spins."]}, "run_times": {"relaxation_and_ground_state": ["The learned potential PET-OMat, first guess at the structure, which DFT may not use (8 atoms): 8 s on 4 vCPUs (AMD EPYC).", "r²SCAN single point, 9 runs (8 atoms): from 18 s (108 k-points, spin-polarised) to 41 s (864 k-points) on 4 vCPUs (Intel Xeon), summing to 4.1 min.", "r²SCAN single point, 3 runs (16 atoms, spin-polarised, light settings): from 20 s (250 k-points) to 30 s (243 k-points) on 16 vCPUs, summing to 75 s.", "r²SCAN relaxation (8 atoms, 405 k-points, 5 steps): 23 s on 4 vCPUs (Intel Xeon).", "r²SCAN relaxation (8 atoms, 864 k-points, 4 steps): 9 s on 16 vCPUs (AMD EPYC).", "r²SCAN single point with band energies (8 atoms, 500 k-points, bands at 158 k-points): 59 s on 4 vCPUs (Intel Xeon).", "r²SCAN single point with density of states (8 atoms, 196 k-points, 1,568-point k-mesh for the density of states): 32 s on 4 vCPUs (Intel Xeon).", "r²SCAN+SOC single point with density of states (8 atoms, 196 k-points, 1,568-point k-mesh for the density of states): 49 s on 16 vCPUs (Intel Xeon).", "Together these used 60 vCPU-minutes."]}}